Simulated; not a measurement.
{"formula": "Zn2TiON2", "space_group": "Cmc2_1", "property": "band gap under pressure", "method": {"name": "r²SCAN, from cells of slightly less and more volume with the shape and atoms relaxed, at 0 K", "program": "dft", "known_error": "In our tests of r²SCAN on nine mostly stiff crystals without moments, the gap's dE/d ln V was on average 1.0 eV from the measured one and its dE/dP 7 meV per GPa, though a soft crystal's error per GPa can be many times that."}, "notes": ["The remaining notes are on the crystal's structure and ground state.", "The gap in r²SCAN is typically 20 to 30% too narrow, by our tests."], "caution": "Some of these results are doubtful; see the notes after them.", "values": {"gap_slope_with_pressure_meV_per_GPa": null, "gap_slope_with_log_volume_eV": null, "least_direct_gap_slope_with_log_volume_eV": null, "hydrostatic_bulk_modulus_GPa": 129}, "structure": {"cell": {"a": 9.656, "b": 5.635, "c": 5.343}, "sites": [["Zn", "8b", 0.1786, 0.1464, 0], ["Ti", "4a", 0, 0.3331, 0.4812], ["O", "4a", 0, 0.3497, 0.8424], ["N", "8b", 0.1566, 0.1797, 0.3675]], "relaxed_in": "r²SCAN", "starting_structure": "a calculated one, made by putting other elements into a structure from the Materials Project or the Crystallography Open Database and relaxing it with the learned potential PET-OMat"}, "ground_state": {"method": "r²SCAN", "program": "dft", "energy_above_hull_meV_per_atom": 18, "band_gap_eV": 2.33, "magnetic_order": "none"}, "notes_on_the_results": {"notes": ["With 2% less and more volume (steps of 0.02 in ln V), and the shape and atoms relaxed, the pressure changes by +2.78 and −2.38 GPa, which is a bulk modulus of 129 GPa. Each 1% of volume changes a by 0.45%, b by 0.37% and c by 0.19%.", "The r²SCAN gap changes by −38 meV when squeezed and by +46 meV when stretched. Those make no single slope. The squeezed side alone gives a dE/d ln V of 1.89 eV and the stretched side 2.31, and neither counts as a result.", "The least direct gap changes by −37 meV when squeezed and by +45 meV when stretched. Those make no single slope. The squeezed side alone gives a dE/d ln V of 1.85 eV and the stretched side 2.27, and neither counts as a result."]}, "run_times": {"this_property": ["r²SCAN relaxation in a fixed cell, 8 runs (12 atoms, 256 k-points): from 8 s (1 step) to 22 s (5 steps) on 16 vCPUs (AMD EPYC), summing to 2.2 min.", "r²SCAN single point with band energies, 3 runs (12 atoms, 72 k-points): from 14 s (bands at 33 k-points) to 15 s (bands at 51 k-points) on 4 vCPUs (AMD EPYC), summing to 43 s.", "Together these used 38 vCPU-minutes."]}}